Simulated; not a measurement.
{"formula": "Mg2HgZnS4", "space_group": "I-42m", "property": "point defect", "of": {"defect": "Zn vacancy"}, "method": {"name": "HSE06 supercell at one k-point, with the atoms held where r²SCAN left them after a search in PBEsol, and corrected for its size", "program": "VASP 6.6.1, with our DFT code for the band gap and the permittivities, and pydefect 0.10.1 for the correction", "known_error": "This sort of defect wasn't checked systematically, but donors' levels deeper than 0.1 eV were 0.3 eV from measured ones on average, and anion vacancies' 0.5 eV; it binds localised holes less deeply than our study in r²SCAN, by up to 2 eV in the widest gaps."}, "notes": ["Charges from +4 to −2 were calculated, in a supercell of 48 atoms whose images lie 10.6 Å apart. There, at one mean-value k-point, away from Γ, VASP relaxed 39 defect structures with PBEsol, and then, with r²SCAN, the best at each charge that the defect held. A relaxation stops, often at its first step in the second functional, once it is predicted to gain under 4 meV more in the first or 8 meV in the second, and that gain is counted. One that runs out of steps may have up to 50 meV left. The size correction (after Kumagai and Oba) uses a static permittivity of 9.2 to 9.3 by axis.", "VASP then ran HSE06 on six of the defect's structures and on the perfect cell, with the atoms held. Those are the states that were stable in r²SCAN or might become so, and the hybrid hasn't tested any other charge. The valence-band top is the perfect cell's highest level, moved by r²SCAN's step from its k-point to the true top, and the gap of 2.8 eV is HSE06's by our DFT code. These values leave out spin–orbit coupling, which hardly changes the ground state's gap.", "Only the nearest neighbours are listed, so longer bonds may be left out.", "The remaining notes are on the crystal's structure and ground state.", "The gap in r²SCAN is typically 20 to 30% too narrow, by our tests."], "caution": "Some of these results are doubtful; see the notes after them.", "values": {"host_band_gap_eV": 2.79, "stable_charges": [4, 2, 0, -2], "further_charges_may_be_stable": true, "transition_levels": [{"charges": "+4/+2", "above_valence_band_eV": 0.06, "below_conduction_band_eV": 2.73}, {"charges": "+2/0", "above_valence_band_eV": 0.95, "below_conduction_band_eV": 1.84}, {"charges": "0/-2", "above_valence_band_eV": 1.52, "below_conduction_band_eV": 1.27}]}, "structure": {"cell": {"a": 5.691, "c": 11.155}, "sites": [["Mg", "4d", 0, 0.5, 0.25], ["Hg", "2a", 0, 0, 0], ["Zn", "2b", 0, 0, 0.5], ["S", "8i", 0.2326, 0.2326, 0.374]], "relaxed_in": "r²SCAN", "starting_structure": "a calculated one from the Alexandria database"}, "ground_state": {"method": "r²SCAN", "program": "our DFT code", "energy_above_hull_meV_per_atom": 29, "magnetic_order": "none"}, "notes_on_the_results": {"notes": ["As the Fermi level rises through the gap, the defect's charge goes from +4 to +2, then 0, then −2. (+4/+2) lies 0.06 eV above the valence-band top and 2.73 eV below the conduction-band bottom. It takes more than one electron at once (negative U), and there the charge +3 lies 0.43 eV higher. (+2/0) lies 0.95 eV above the valence-band top and 1.84 eV below the conduction-band bottom. It takes more than one electron at once, and there the charge +1 lies at most 0.95 eV higher (which is what a free hole adds to the charge of 0), so the size of any negative U isn't known. (0/−2) lies 1.52 eV above the valence-band top and 1.27 eV below the conduction-band bottom. It takes more than one electron at once (negative U), and there the charge −1 lies 0.39 eV higher.", "Counting from the valence-band top, the study from r²SCAN's energies, in the same gap, has (+2/0) at 0.85 eV; (0/−1) at 1.40 eV; (−1/−2) at 1.45 eV. That study's energy at a charge of −1 isn't plain r²SCAN's, whose self-interaction tends to spread a carrier. The trapped hole's energy is taken from its orbital, as calculated in the same structure without that carrier.", "At a charge of −2, its 4 nearest S (at first 2.34 Å away) move about 0.05 Å inwards. At a charge of 0, its 4 nearest S (at first 2.34 Å away) move by up to 0.4 Å inwards, and two S have formed a bond of 2.11 Å. At a charge of +2, its 4 nearest S (at first 2.34 Å away) move about 0.45 Å inwards, and 4 atoms have between them formed 2 S–S bonds of 2.11 Å. At a charge of +4, one S atom nearby moves 2.0 Å, into the empty site, and then has 2 S at 2.01 to 2.09 Å, while one other S atom moves 1.8 Å towards the site, and 4 atoms have between them formed 3 S–S bonds of 2.01 to 2.10 Å.", "With self-interaction taken out, the study in r²SCAN traps a hole 1.45 eV from the valence-band top, at a charge of −1. Methods can differ by half an eV or more on such a carrier, even on one structure.", "At a charge of 0 or above, the vacancy's holes can bond the anions around it in many ways. So further starting structures brought those anions together, or moved one towards the empty site. The most promising new structures, if any, were also relaxed in r²SCAN, and count where it finds them clearly lower. A still lower one isn't ruled out. That near the valence-band top, and at so high a charge, (+4/+2) may not lie in the gap at all, given the error of the correction for the cell's size.", "The study in r²SCAN has these doubts, which the hybrid hasn't tested. With the Fermi level at the valence-band top, Mg on Zn's site and a distant vacancy of Mg together cost 0.8 eV less, so there this vacancy may turn into such a pair.", "HSE06 often makes so wide a gap too narrow, by a few tenths of an eV or, in the widest, by over 2 eV, so levels may lie further from one edge or both than is given, and one just inside the true gap may be missed."]}, "run_times": {"this_property": ["Our DFT code, r²SCAN single point (8 atoms, 75 k-points): 4 s on 4 vCPUs (AMD EPYC).", "Our DFT code, HSE06 single point (8 atoms, 75 k-points): 25 s on 16 vCPUs (AMD EPYC).", "Our DFT code, r²SCAN single point with band energies (8 atoms, 5×5×5 k-mesh, bands at 4 k-points): 6 s on 4 vCPUs (AMD EPYC).", "Our DFT code, r²SCAN DFPT Γ-point phonons, permittivity and Born charges with their ground state (8 atoms, 75 k-points, further k-points of its own for the field's response): 23 s on 16 vCPUs (AMD EPYC).", "pydefect, finite-size charge corrections, 49 runs: 2 to 4 s each on 4 vCPUs, summing to 2.1 min.", "Its runs, timed or not, include those on the perfect crystal, and the semilocal search for the defect's structures."]}}